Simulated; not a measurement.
{"formula": "EuHo2S4", "space_group": "Pnma", "property": "band gap", "method": {"name": "HSE06, without phonons or spin–orbit coupling", "program": "our DFT code", "known_error": "In our tests on three rock-salt chalcogenides of divalent europium, HSE06's gap was 1 to 1.5 eV narrower than the measured one, and we have no test on its other compounds."}, "notes": ["With divalent europium this gap depends on the code: VASP's is usually about 0.3 eV narrower than our DFT code's.", "Real 4f levels can lie within the gap, and absorb light below it.", "HSE06 with spin–orbit coupling isn't set up here for magnets.", "The remaining notes are on the crystal's structure and ground state.", "Ho is calculated as trivalent, with its 4f electrons held in the core, so their moment and levels are left out. Its PAW file is pslibrary's, regenerated with an added f projector that was set by agreement with VASP.", "r²SCAN can make the volume of a compound of divalent Eu 5% too small.", "r²SCAN puts europium's filled 4f states too high, so the real gap may be much wider than r²SCAN's.", "r²SCAN can choose the wrong magnetic order, or give one to a crystal that really has none."], "caution": "The crystal's structure or ground state is in some doubt; see the notes after the results.", "structure": {"cell": {"a": 11.872, "b": 3.946, "c": 14.192}, "sites": [["Eu", "4c", 0.2425, 0.25, 0.1622], ["Ho", "4c", 0.0673, 0.25, 0.3893], ["Ho", "4c", 0.0821, 0.25, 0.8999], ["S", "4c", 0.0877, 0.25, 0.5789], ["S", "4c", 0.2929, 0.25, 0.823], ["S", "4c", 0.3686, 0.25, 0.5287], ["S", "4c", 0.4764, 0.25, 0.2843]], "relaxed_in": "r²SCAN", "starting_structure": "a calculated one from the Materials Project"}, "values": {"band_gap_eV": 1.65, "gap_type": "direct", "valence_top_at": "Γ", "conduction_bottom_at": "Γ", "least_direct_gap_eV": 1.65, "band_gap_with_spin_orbit_eV": null}, "ground_state": {"method": "r²SCAN", "program": "our DFT code", "energy_above_hull_meV_per_atom": 0, "band_gap_eV": 0.18, "magnetic_order_without_the_4f_moments_of_Ho": "antiferromagnetic", "kind_of_order_is_decided_in_this_method": false}, "notes_on_the_results": {"notes": ["The remaining notes are on the crystal's structure and ground state.", "The magnetic order is undecided, since the lowest states are too close to rank with confidence."]}, "run_times": {"this_property": ["Our DFT code, HSE06 single point with band energies (28 atoms, 12 k-points, bands at 4 k-points, spin-polarised): 11 min on 32 vCPUs (AMD EPYC)."]}}